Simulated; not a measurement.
{"material": "amorphous Zr₃₆Al₂₆La₂₆Ti₁₂ oxide", "nominal_atomic_percent": {"Al": 9.49, "La": 9.49, "O": 63.5, "Ti": 4.38, "Zr": 13.14}, "how_its_cells_were_made": "The learned potential PET-MAD-S 1.6 cooled 6 melts of about 100 atoms (starting temperature 4000 to 4400 K) at 87 to 96 K/ps, with its pressure corrected to DFT's, to 45% of their starting temperature, and then to 300 K in a few ps. VASP, in r²SCAN+rVV10 without spin, then relaxed each glass's atoms and volume at 0 K. Springs kept the hot anions from pairing. So fast a quench leaves more disorder than a real glass has, and the composition may really crystallise or unmix.", "cell": "Number 6 of 6. One cell's values scatter about the glass's.", "atoms_in_the_cell": {"Al": 10, "La": 10, "O": 64, "Ti": 4, "Zr": 13}, "structure": {"method": "A learned potential's quench, last relaxed in r²SCAN+rVV10 by our DFT code.", "cubic_cell_side_angstrom": 11.147, "positions_angstrom": {"Al": [[8.38, 9.76, 7.16], [6.99, 3.1, 2.15], [4.27, 7.03, 5.14], [9.42, 8.12, 4.69], [4.25, 3.6, 4.0], [10.72, 1.46, 1.07], [6.49, 5.52, 6.63], [2.24, 11.14, 0.91], [0.1, 9.47, 2.22], [7.55, 1.45, 7.83]], "La": [[1.88, 4.85, 5.74], [9.69, 4.84, 6.72], [1.83, 1.37, 4.87], [4.33, 2.46, 7.69], [5.22, 9.65, 7.82], [0.87, 8.64, 6.74], [10.62, 6.32, 0.44], [3.52, 6.18, 2.05], [9.44, 0.58, 3.82], [10.31, 10.07, 10.31]], "O": [[3.61, 0.71, 9.39], [0.76, 1.71, 9.02], [10.64, 4.51, 9.14], [1.76, 10.12, 2.32], [10.35, 10.89, 1.6], [6.56, 4.73, 2.64], [7.81, 6.09, 7.62], [0.22, 10.54, 8.22], [6.03, 7.15, 2.2], [9.59, 1.42, 10.85], [3.26, 6.77, 6.63], [5.19, 9.63, 2.91], [5.04, 5.15, 0.28], [6.32, 0.65, 8.82], [10.56, 9.0, 3.73], [8.83, 0.21, 7.73], [0.28, 6.34, 6.46], [3.77, 8.24, 0.9], [1.99, 9.94, 5.25], [3.05, 7.55, 3.89], [2.56, 4.23, 8.22], [6.96, 7.63, 10.95], [10.94, 0.44, 5.62], [3.55, 2.97, 5.51], [4.95, 2.71, 10.06], [8.1, 2.4, 3.29], [3.58, 3.55, 2.29], [4.94, 9.76, 10.29], [8.49, 5.53, 10.39], [7.53, 9.04, 8.5], [5.23, 4.86, 7.63], [9.57, 8.84, 6.29], [7.33, 4.47, 5.43], [11.09, 8.46, 0.83], [4.72, 7.63, 8.95], [10.95, 3.58, 0.33], [2.55, 3.79, 11.11], [1.35, 1.48, 0.84], [4.71, 8.93, 5.34], [2.46, 0.94, 7.09], [6.5, 10.79, 0.97], [3.92, 0.37, 1.06], [6.4, 1.99, 6.57], [8.61, 2.73, 8.45], [6.03, 6.72, 5.42], [5.68, 2.55, 3.8], [7.78, 8.45, 3.99], [5.73, 2.17, 1.25], [6.95, 10.03, 6.19], [2.73, 9.48, 8.25], [1.24, 5.49, 1.78], [9.9, 7.87, 9.59], [8.63, 6.29, 1.97], [7.79, 3.64, 0.66], [8.88, 2.13, 5.8], [6.93, 0.06, 3.92], [3.74, 0.46, 3.83], [10.86, 2.14, 2.7], [1.53, 3.58, 3.89], [1.75, 10.21, 10.61], [4.09, 5.33, 4.33], [2.31, 6.81, 9.77], [9.13, 6.39, 4.75], [0.25, 3.11, 6.62]], "Ti": [[2.05, 0.12, 8.64], [4.34, 3.5, 0.4], [6.39, 9.52, 4.52], [7.3, 2.66, 5.05]], "Zr": [[10.56, 1.36, 7.28], [7.39, 6.25, 3.73], [3.71, 6.02, 8.42], [1.17, 3.56, 9.57], [1.33, 3.49, 1.93], [3.09, 8.6, 10.15], [3.19, 9.56, 3.8], [5.35, 0.66, 2.68], [8.08, 7.26, 9.25], [5.36, 0.68, 10.64], [9.16, 3.37, 10.32], [7.09, 5.73, 0.79], [5.74, 8.88, 0.95]]}}, "density": {"method": "The volume that VASP's r²SCAN+rVV10 gave after the learned potential's quench.", "known_error": "It was 4% from the measured density (root mean square) in 45 oxide glasses and dense films.", "g_per_cm3": 4.87}, "thermal_conductivity": {"method": "Calculated by the harmonic theory of Allen and Feldman, in r²SCAN+rVV10 without spin, by our plane-wave PAW DFT code. That relaxed the cell's atoms again at its volume, to 0.003 eV/Å, and found its force constants by perturbation theory, at 500 eV and Γ. They were interpolated to 4×4×4 wavevectors, with the long-ranged forces of the Born charges. A mode's diffusivity sums its couplings to the others by the heat flux, and we gave that sum's delta function a Gaussian's standard deviation of 1.1 meV, which is four spacings of the lower half of the modes. The modes have Bose–Einstein statistics, and the structure is frozen at every temperature. Anharmonicity, the long free paths of sound waves, any electrons' heat and a film's interfaces are left out.", "known_error": "It usually reads low, and it failed its check on films. For about 55 bulk oxide glasses at room temperature, it gave a median 0.8 of the measured value, and 0.65 to 1.1 for eight in ten. About a quarter of those were measured as diffusivities, which we multiplied by our own heat capacities. For 19 oxide and nitride films the median was 0.8 too, but that range was 0.5 to 1.6, and it predicted the changes between one laboratory's films no better than assuming none. In–Zn and In–Ga–Zn oxides read 0.45 to 0.75, and no oxide of Hf or Zr could be checked. Other temperatures are nearly unchecked, and the cold values can be much lower still, as Si₃N₄'s was at 100 K.", "at_300_k_w_per_m_k": 0.837, "along_x_y_and_z_at_300_k_w_per_m_k": [0.771, 0.854, 0.887], "by_temperature_w_per_m_k": {"100 K": 0.402, "150 K": 0.568, "200 K": 0.689, "250 K": 0.776, "300 K": 0.837, "400 K": 0.915, "500 K": 0.958, "600 K": 0.984}}, "dielectric_response": {"method": "Perturbation theory in r²SCAN+rVV10 by our DFT code, on a shifted 2×2×2 mesh, with the ions' part from the harmonic modes at Γ. One soft mode can dominate that part in a cell.", "known_error": "These weren't themselves checked against measurements. In 356 oxide cells both constants were a median 2% above those of a method in VASP, whose static constant erred by about 25% against measured oxides. That one was 1.6 to 1.8 times too high for five of nine films with much La or Zr, and only 0.4 to 0.6 of the four highest measured constants, those of Nb₂O₅, SrTa₂O₆, LaLuO₃ and a bismuth borate.", "electronic_dielectric_constant": 3.96, "static_dielectric_constant": 17.3, "mean_born_charges_e": {"Al": 2.88, "La": 4.2, "O": -2.35, "Ti": 4.45, "Zr": 4.78}}, "run_times": ["r²SCAN+rVV10 relaxation, perturbation theory with a field and Allen–Feldman sums in our DFT code (101 atoms): 625 s on 16 vCPUs (AMD EPYC)."]}